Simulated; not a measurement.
{"series": "on hydroxylated α-Al₂O₃(0001), with 15.3 bridging OH per nm²: M(acac)₂ binds at O–H and loses acac as Hacac", "what_changes": "the central atom M", "about": "These values are gathered from the members' own records, and the series may have further members that aren't given here. A pair of members is compared in the methods that have both. The methods disagree on it if two put it in opposite orders, each by more than any stated margin, and it's otherwise too close to tell if one is within that margin. Signs are counted likewise. A percentage is null where the mean size is within the margin. Agreement between methods doesn't show that they're right.", "quantities": [{"quantity": "the barrier from the lowest earlier minimum on the surface to the saddle, in eV", "methods_and_checks": ["Plane-wave PAW DFT on slabs in the DFT code, with no zero-point terms. A learned potential proposed the structures, r²SCAN+rVV10 converged them, and any other method is a single point on those. This sort of step missed our check against measurements. Against 4 measured apparent activation energies, of silanes with silica's OH and of water with Al–CH₃, with zero-point terms added, r²SCAN+rVV10 was off by 0.27 eV on average (31% of their mean size), and too low in 2. On the same structures the error was 0.26 eV (30%) in HSE06-D3(BJ), 0.28 eV (33%) in rev-vdW-DF2, 0.48 eV (56%) in RPBE. Of 5 differences over 0.3 eV between those cases, r²SCAN+rVV10 had the right sign in 3, and was off by 0.45 eV (55%) on average. One reference was measured in supercritical CO₂, and one is our slope through two measured rates. No barrier of a metal precursor, or on a nitride, was checked. As a rough test of energies, one molecule's ligand exchanges in r²SCAN+rVV10 released this share of a whole cycle's measured heat, which includes the film's condensation: 72% for Al₂O₃. RPBE has no dispersion term, so can put a state that dispersion binds, as it does a large adsorbed molecule, far too high. The methods' agreement is therefore also counted without it."], "members": [{"member": "Cu", "note": "Its own record lists a doubt. Its saddle is very loose, or another motion's.", "r²SCAN+rVV10": 1.57, "HSE06-D3(BJ)": 1.56, "rev-vdW-DF2": 1.62, "RPBE": 1.59, "ωB97M-V": 1.51}, {"member": "Ni", "note": "Its own record lists a doubt.", "r²SCAN+rVV10": 0.95, "HSE06-D3(BJ)": 0.83, "rev-vdW-DF2": 1.71, "RPBE": 1.63, "ωB97M-V": 0.75}], "agreement": {"margin": 0.03, "all methods but RPBE": {"on_each_member's_sign": {"agree": 2, "disagree": 0}, "on_each_pair's_order": {"agree": 0, "disagree": 1}}, "all methods": {"on_each_member's_sign": {"agree": 2, "disagree": 0}, "on_each_pair's_order": {"agree": 0, "disagree": 1}}, "HSE06-D3(BJ) against r²SCAN+rVV10": {"on_each_member's_sign": {"agree": 2, "disagree": 0}, "on_each_pair's_order": {"agree": 1, "disagree": 0}, "mean_difference": -0.065, "mean_absolute_difference_as_percent_of_the_mean_size": 5.2, "mean_absolute_difference_in_changes_between_members_as_percent_of_their_mean_size": 17.7}, "rev-vdW-DF2 against r²SCAN+rVV10": {"on_each_member's_sign": {"agree": 2, "disagree": 0}, "on_each_pair's_order": {"agree": 0, "disagree": 1}, "mean_difference": 0.405, "mean_absolute_difference_as_percent_of_the_mean_size": 32.1, "mean_absolute_difference_in_changes_between_members_as_percent_of_their_mean_size": 114.5}, "ωB97M-V against r²SCAN+rVV10": {"on_each_member's_sign": {"agree": 2, "disagree": 0}, "on_each_pair's_order": {"agree": 1, "disagree": 0}, "mean_difference": -0.13, "mean_absolute_difference_as_percent_of_the_mean_size": 10.3, "mean_absolute_difference_in_changes_between_members_as_percent_of_their_mean_size": 22.6}, "RPBE against r²SCAN+rVV10": {"on_each_member's_sign": {"agree": 2, "disagree": 0}, "on_each_pair's_order": {"agree": 0, "disagree": 1}, "mean_difference": 0.35, "mean_absolute_difference_as_percent_of_the_mean_size": 27.8, "mean_absolute_difference_in_changes_between_members_as_percent_of_their_mean_size": 106.5}}}, {"quantity": "the largest rise on the whole way from the reactants to the products, any desorption included, in eV", "methods_and_checks": ["Plane-wave PAW DFT on slabs in the DFT code, with no zero-point terms. A learned potential proposed the structures, r²SCAN+rVV10 converged them, and any other method is a single point on those. This sort of step missed our check against measurements. Against 4 measured apparent activation energies, of silanes with silica's OH and of water with Al–CH₃, with zero-point terms added, r²SCAN+rVV10 was off by 0.27 eV on average (31% of their mean size), and too low in 2. On the same structures the error was 0.26 eV (30%) in HSE06-D3(BJ), 0.28 eV (33%) in rev-vdW-DF2, 0.48 eV (56%) in RPBE. Of 5 differences over 0.3 eV between those cases, r²SCAN+rVV10 had the right sign in 3, and was off by 0.45 eV (55%) on average. One reference was measured in supercritical CO₂, and one is our slope through two measured rates. No barrier of a metal precursor, or on a nitride, was checked. As a rough test of energies, one molecule's ligand exchanges in r²SCAN+rVV10 released this share of a whole cycle's measured heat, which includes the film's condensation: 72% for Al₂O₃. RPBE has no dispersion term, so can put a state that dispersion binds, as it does a large adsorbed molecule, far too high. The methods' agreement is therefore also counted without it."], "members": [{"member": "Cu", "note": "Its own record lists a doubt.", "r²SCAN+rVV10": 2.26, "HSE06-D3(BJ)": 2.22, "rev-vdW-DF2": 2.06, "RPBE": 2.08, "ωB97M-V": 2.34}, {"member": "Ni", "note": "Its own record lists a doubt.", "r²SCAN+rVV10": 1.83, "HSE06-D3(BJ)": 1.6, "rev-vdW-DF2": 2.33, "RPBE": 2.18, "ωB97M-V": 1.67}], "agreement": {"margin": 0.03, "all methods but RPBE": {"on_each_member's_sign": {"agree": 2, "disagree": 0}, "on_each_pair's_order": {"agree": 0, "disagree": 1}}, "all methods": {"on_each_member's_sign": {"agree": 2, "disagree": 0}, "on_each_pair's_order": {"agree": 0, "disagree": 1}}, "HSE06-D3(BJ) against r²SCAN+rVV10": {"on_each_member's_sign": {"agree": 2, "disagree": 0}, "on_each_pair's_order": {"agree": 1, "disagree": 0}, "mean_difference": -0.135, "mean_absolute_difference_as_percent_of_the_mean_size": 6.6, "mean_absolute_difference_in_changes_between_members_as_percent_of_their_mean_size": 44.2}, "rev-vdW-DF2 against r²SCAN+rVV10": {"on_each_member's_sign": {"agree": 2, "disagree": 0}, "on_each_pair's_order": {"agree": 0, "disagree": 1}, "mean_difference": 0.15, "mean_absolute_difference_as_percent_of_the_mean_size": 17.1, "mean_absolute_difference_in_changes_between_members_as_percent_of_their_mean_size": 162.8}, "ωB97M-V against r²SCAN+rVV10": {"on_each_member's_sign": {"agree": 2, "disagree": 0}, "on_each_pair's_order": {"agree": 1, "disagree": 0}, "mean_difference": -0.04, "mean_absolute_difference_as_percent_of_the_mean_size": 5.9, "mean_absolute_difference_in_changes_between_members_as_percent_of_their_mean_size": 55.8}, "RPBE against r²SCAN+rVV10": {"on_each_member's_sign": {"agree": 2, "disagree": 0}, "on_each_pair's_order": {"agree": 0, "disagree": 1}, "mean_difference": 0.085, "mean_absolute_difference_as_percent_of_the_mean_size": 13.0, "mean_absolute_difference_in_changes_between_members_as_percent_of_their_mean_size": 123.3}}}, {"quantity": "the saddle's energy from the gas, in eV", "methods_and_checks": ["Plane-wave PAW DFT on slabs in the DFT code, with no zero-point terms. A learned potential proposed the structures, r²SCAN+rVV10 converged them, and any other method is a single point on those. This sort of step missed our check against measurements. Against 4 measured apparent activation energies, of silanes with silica's OH and of water with Al–CH₃, with zero-point terms added, r²SCAN+rVV10 was off by 0.27 eV on average (31% of their mean size), and too low in 2. On the same structures the error was 0.26 eV (30%) in HSE06-D3(BJ), 0.28 eV (33%) in rev-vdW-DF2, 0.48 eV (56%) in RPBE. Of 5 differences over 0.3 eV between those cases, r²SCAN+rVV10 had the right sign in 3, and was off by 0.45 eV (55%) on average. One reference was measured in supercritical CO₂, and one is our slope through two measured rates. No barrier of a metal precursor, or on a nitride, was checked. As a rough test of energies, one molecule's ligand exchanges in r²SCAN+rVV10 released this share of a whole cycle's measured heat, which includes the film's condensation: 72% for Al₂O₃. RPBE has no dispersion term, so can put a state that dispersion binds, as it does a large adsorbed molecule, far too high. The methods' agreement is therefore also counted without it."], "members": [{"member": "Cu", "note": "Its own record lists a doubt. Its saddle is very loose, or another motion's.", "r²SCAN+rVV10": -0.3, "HSE06-D3(BJ)": -0.48, "rev-vdW-DF2": 0.0, "RPBE": 2.08, "ωB97M-V": -0.49}, {"member": "Ni", "note": "Its own record lists a doubt.", "r²SCAN+rVV10": -0.69, "HSE06-D3(BJ)": -1.02, "rev-vdW-DF2": 0.29, "RPBE": 2.18, "ωB97M-V": -1.04}], "agreement": {"margin": 0.03, "all methods but RPBE": {"on_each_member's_sign": {"agree": 0, "disagree": 1, "too_close_to_tell": 1}, "on_each_pair's_order": {"agree": 0, "disagree": 1}}, "all methods": {"on_each_member's_sign": {"agree": 0, "disagree": 2}, "on_each_pair's_order": {"agree": 0, "disagree": 1}}, "HSE06-D3(BJ) against r²SCAN+rVV10": {"on_each_member's_sign": {"agree": 2, "disagree": 0}, "on_each_pair's_order": {"agree": 1, "disagree": 0}, "mean_difference": -0.255, "mean_absolute_difference_as_percent_of_the_mean_size": 51.5, "mean_absolute_difference_in_changes_between_members_as_percent_of_their_mean_size": 38.5}, "rev-vdW-DF2 against r²SCAN+rVV10": {"on_each_member's_sign": {"agree": 0, "disagree": 1, "too_close_to_tell": 1}, "on_each_pair's_order": {"agree": 0, "disagree": 1}, "mean_difference": 0.64, "mean_absolute_difference_as_percent_of_the_mean_size": 129.3, "mean_absolute_difference_in_changes_between_members_as_percent_of_their_mean_size": 174.4}, "ωB97M-V against r²SCAN+rVV10": {"on_each_member's_sign": {"agree": 2, "disagree": 0}, "on_each_pair's_order": {"agree": 1, "disagree": 0}, "mean_difference": -0.27, "mean_absolute_difference_as_percent_of_the_mean_size": 54.5, "mean_absolute_difference_in_changes_between_members_as_percent_of_their_mean_size": 41.0}, "RPBE against r²SCAN+rVV10": {"on_each_member's_sign": {"agree": 0, "disagree": 2}, "on_each_pair's_order": {"agree": 0, "disagree": 1}, "mean_difference": 2.62, "mean_absolute_difference_as_percent_of_the_mean_size": 530.3, "mean_absolute_difference_in_changes_between_members_as_percent_of_their_mean_size": 125.6}}}, {"quantity": "the adsorption energy, in eV", "methods_and_checks": ["Plane-wave PAW DFT on slabs in the DFT code, with no zero-point terms. A learned potential proposed the structures, r²SCAN+rVV10 converged them, and any other method is a single point on those. This sort of step missed our check against measurements. Against 4 measured apparent activation energies, of silanes with silica's OH and of water with Al–CH₃, with zero-point terms added, r²SCAN+rVV10 was off by 0.27 eV on average (31% of their mean size), and too low in 2. On the same structures the error was 0.26 eV (30%) in HSE06-D3(BJ), 0.28 eV (33%) in rev-vdW-DF2, 0.48 eV (56%) in RPBE. Of 5 differences over 0.3 eV between those cases, r²SCAN+rVV10 had the right sign in 3, and was off by 0.45 eV (55%) on average. One reference was measured in supercritical CO₂, and one is our slope through two measured rates. No barrier of a metal precursor, or on a nitride, was checked. As a rough test of energies, one molecule's ligand exchanges in r²SCAN+rVV10 released this share of a whole cycle's measured heat, which includes the film's condensation: 72% for Al₂O₃. RPBE has no dispersion term, so can put a state that dispersion binds, as it does a large adsorbed molecule, far too high. The methods' agreement is therefore also counted without it."], "members": [{"member": "Cu", "note": "Its own record lists a doubt.", "r²SCAN+rVV10": -1.87, "HSE06-D3(BJ)": -2.04, "rev-vdW-DF2": -1.62, "RPBE": 0.49, "ωB97M-V": -2.0}, {"member": "Ni", "note": "Its own record lists a doubt.", "r²SCAN+rVV10": -1.64, "HSE06-D3(BJ)": -1.85, "rev-vdW-DF2": -1.42, "RPBE": 0.56, "ωB97M-V": -1.79}], "agreement": {"margin": 0.03, "all methods but RPBE": {"on_each_member's_sign": {"agree": 2, "disagree": 0}, "on_each_pair's_order": {"agree": 1, "disagree": 0}}, "all methods": {"on_each_member's_sign": {"agree": 0, "disagree": 2}, "on_each_pair's_order": {"agree": 1, "disagree": 0}}, "HSE06-D3(BJ) against r²SCAN+rVV10": {"on_each_member's_sign": {"agree": 2, "disagree": 0}, "on_each_pair's_order": {"agree": 1, "disagree": 0}, "mean_difference": -0.19, "mean_absolute_difference_as_percent_of_the_mean_size": 10.8, "mean_absolute_difference_in_changes_between_members_as_percent_of_their_mean_size": 17.4}, "rev-vdW-DF2 against r²SCAN+rVV10": {"on_each_member's_sign": {"agree": 2, "disagree": 0}, "on_each_pair's_order": {"agree": 1, "disagree": 0}, "mean_difference": 0.235, "mean_absolute_difference_as_percent_of_the_mean_size": 13.4, "mean_absolute_difference_in_changes_between_members_as_percent_of_their_mean_size": 13.0}, "ωB97M-V against r²SCAN+rVV10": {"on_each_member's_sign": {"agree": 2, "disagree": 0}, "on_each_pair's_order": {"agree": 1, "disagree": 0}, "mean_difference": -0.14, "mean_absolute_difference_as_percent_of_the_mean_size": 8.0, "mean_absolute_difference_in_changes_between_members_as_percent_of_their_mean_size": 8.7}, "RPBE against r²SCAN+rVV10": {"on_each_member's_sign": {"agree": 0, "disagree": 2}, "on_each_pair's_order": {"agree": 1, "disagree": 0}, "mean_difference": 2.28, "mean_absolute_difference_as_percent_of_the_mean_size": 129.9, "mean_absolute_difference_in_changes_between_members_as_percent_of_their_mean_size": 69.6}}}, {"quantity": "the reaction energy, in eV", "methods_and_checks": ["Plane-wave PAW DFT on slabs in the DFT code, with no zero-point terms. A learned potential proposed the structures, r²SCAN+rVV10 converged them, and any other method is a single point on those. This sort of step missed our check against measurements. Against 4 measured apparent activation energies, of silanes with silica's OH and of water with Al–CH₃, with zero-point terms added, r²SCAN+rVV10 was off by 0.27 eV on average (31% of their mean size), and too low in 2. On the same structures the error was 0.26 eV (30%) in HSE06-D3(BJ), 0.28 eV (33%) in rev-vdW-DF2, 0.48 eV (56%) in RPBE. Of 5 differences over 0.3 eV between those cases, r²SCAN+rVV10 had the right sign in 3, and was off by 0.45 eV (55%) on average. One reference was measured in supercritical CO₂, and one is our slope through two measured rates. No barrier of a metal precursor, or on a nitride, was checked. As a rough test of energies, one molecule's ligand exchanges in r²SCAN+rVV10 released this share of a whole cycle's measured heat, which includes the film's condensation: 72% for Al₂O₃. RPBE has no dispersion term, so can put a state that dispersion binds, as it does a large adsorbed molecule, far too high. The methods' agreement is therefore also counted without it."], "members": [{"member": "Cu", "note": "Its own record lists a doubt.", "r²SCAN+rVV10": 0.01, "HSE06-D3(BJ)": -0.2, "rev-vdW-DF2": 0.11, "RPBE": 0.95, "ωB97M-V": -0.08}, {"member": "Ni", "note": "Its own record lists a doubt.", "r²SCAN+rVV10": 0.0, "HSE06-D3(BJ)": -0.43, "rev-vdW-DF2": 0.72, "RPBE": 1.36, "ωB97M-V": -0.32}], "agreement": {"margin": 0.03, "all methods but RPBE": {"on_each_member's_sign": {"agree": 0, "disagree": 2}, "on_each_pair's_order": {"agree": 0, "disagree": 1}}, "all methods": {"on_each_member's_sign": {"agree": 0, "disagree": 2}, "on_each_pair's_order": {"agree": 0, "disagree": 1}}, "HSE06-D3(BJ) against r²SCAN+rVV10": {"on_each_member's_sign": {"agree": 0, "disagree": 0, "too_close_to_tell": 2}, "on_each_pair's_order": {"agree": 0, "disagree": 0, "too_close_to_tell": 1}, "mean_difference": -0.32, "mean_absolute_difference_as_percent_of_the_mean_size": null, "mean_absolute_difference_in_changes_between_members_as_percent_of_their_mean_size": null}, "rev-vdW-DF2 against r²SCAN+rVV10": {"on_each_member's_sign": {"agree": 0, "disagree": 0, "too_close_to_tell": 2}, "on_each_pair's_order": {"agree": 0, "disagree": 0, "too_close_to_tell": 1}, "mean_difference": 0.41, "mean_absolute_difference_as_percent_of_the_mean_size": null, "mean_absolute_difference_in_changes_between_members_as_percent_of_their_mean_size": null}, "ωB97M-V against r²SCAN+rVV10": {"on_each_member's_sign": {"agree": 0, "disagree": 0, "too_close_to_tell": 2}, "on_each_pair's_order": {"agree": 0, "disagree": 0, "too_close_to_tell": 1}, "mean_difference": -0.205, "mean_absolute_difference_as_percent_of_the_mean_size": null, "mean_absolute_difference_in_changes_between_members_as_percent_of_their_mean_size": null}, "RPBE against r²SCAN+rVV10": {"on_each_member's_sign": {"agree": 0, "disagree": 0, "too_close_to_tell": 2}, "on_each_pair's_order": {"agree": 0, "disagree": 0, "too_close_to_tell": 1}, "mean_difference": 1.15, "mean_absolute_difference_as_percent_of_the_mean_size": null, "mean_absolute_difference_in_changes_between_members_as_percent_of_their_mean_size": null}}}]}